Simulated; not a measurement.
{"formula": "C16H14IN3O2", "space_group": "P1", "property": "effective masses", "method": {"name": "r²SCAN+rVV10 without spin–orbit coupling or phonons, as the bare bands' conductivity masses, averaged over each edge's carriers at 300 K", "program": "The DFT code and BoltzTraP2 26.3.1"}, "notes": ["A carrier's mass is the harmonic mean over directions.", "The distance to the next band is the least at one k-point, among the states within 0.1 eV of the edge.", "A density-of-states mass gives the effective density of states at 300 K, and can lie under the conductivity mass where a band isn't parabolic.", "Spin–orbit coupling on its heavy atoms can change the masses markedly.", "Values are capped at 50 mₑ. A heavier mass is only rough, and the interpolation's noise can make it far too light.", "Coordinates of k are in the reciprocal axes of the conventional cell.", "The remaining notes are on the crystal's structure and ground state.", "In a crystal of molecules, the gap in r²SCAN+rVV10 was typically 35 to 45% narrower than by G₀W₀ in our tests."], "values": {"electron_mass_mₑ": 19, "electron_masses_by_direction_mₑ": {"at 10° from [101]": 10, "at 18° from the normal to the bc plane": 32, "at 6° from b": 36}, "electron_density_of_states_mass_mₑ": 13, "effective_density_of_conduction_states_at_300_K_per_cm3": 1.2e+21, "conduction_bottom_at": "zone-boundary point k = (0.5, −0.5, 0.5)", "distance_to_the_next_conduction_band_eV": 0.14, "hole_mass_mₑ": 7.9, "hole_masses_by_direction_mₑ": {"along a": 3.0, "along b": 36, "normal to the ab plane": "over 50"}, "hole_density_of_states_mass_mₑ": 7.0, "effective_density_of_valence_states_at_300_K_per_cm3": 4.7e+20, "valence_top_at": "zone-boundary point k = (0, 0, 0.5)", "distance_to_the_next_valence_band_eV": 0.38}, "structure": {"cell": {"a": 3.988, "b": 7.234, "c": 12.838, "alpha": 95.1, "beta": 87.85, "gamma": 91.78}, "sites": [["C", "1a", 0, 0, 0], ["C", "1a", -0.0087, 0.0491, 0.8167], ["C", "1a", 0.1702, 0.1725, 0.018], ["C", "1a", 0.1596, 0.2192, 0.8348], ["C", "1a", 0.2501, 0.28, 0.9357], ["C", "1a", 0.3646, 0.1573, 0.2011], ["C", "1a", 0.4045, 0.2969, 0.2805], ["C", "1a", 0.4291, 0.4437, 0.4596], ["C", "1a", 0.5071, 0.2935, 0.3878], ["C", "1a", 0.5176, 0.4458, 0.5629], ["C", "1a", 0.6762, 0.1435, 0.4229], ["C", "1a", 0.6844, 0.2987, 0.5976], ["C", "1a", 0.7294, 0.7377, 0.0695], ["C", "1a", 0.7634, 0.1475, 0.5273], ["C", "1a", 0.9174, 0.8478, 0.3828], ["C", "1a", 0.9139, 0.9389, 0.8981], ["H", "1a", 0.1648, 0.8929, 0.4109], ["H", "1a", 0.2226, 0.3043, 0.7714], ["H", "1a", 0.2919, 0.5557, 0.4325], ["H", "1a", 0.385, 0.411, 0.952], ["H", "1a", 0.4054, 0.0111, 0.1963], ["H", "1a", 0.4917, 0.7639, 0.0346], ["H", "1a", 0.6822, 0.6914, 0.1469], ["H", "1a", 0.7534, 0.3002, 0.6784], ["H", "1a", 0.774, 0.7821, 0.4446], ["H", "1a", 0.7807, 0.8074, 0.8823], ["H", "1a", 0.8664, 0.6309, 0.0213], ["H", "1a", 0.8966, 0.0337, 0.5543], ["H", "1a", 0.9464, 0.7494, 0.3142], ["H", "1a", 0.9144, 0.0004, 0.7386], ["O", "1a", 0.7432, 1.0009, 0.3504], ["O", "1a", 0.9281, 0.9053, 0.0843], ["N", "1a", 0.2202, 0.4279, 0.1482], ["N", "1a", 0.2502, 0.2432, 0.1206], ["N", "1a", 0.3118, 0.4591, 0.2439], ["I", "1a", 0.3746, 0.6712, 0.6682]], "relaxed_in": "r²SCAN+rVV10", "starting_structure": "a measured one from the Crystallography Open Database"}, "ground_state": {"method": "r²SCAN+rVV10", "program": "dft", "energy_above_hull_meV_per_atom": 306, "magnetic_order": "none"}, "notes_on_the_results": {"notes": ["Holes, whose edge lies at the zone-boundary point k = (0, 0, 0.5): 2.98 mₑ along a, 35.6 along b and 56 normal to the ab plane, with a harmonic mean of 7.87. Their density-of-states mass, with all bands and valleys, is 7.04 mₑ. At the edge's own wavevector, the next band lies 0.43 eV lower. Among the states within 0.1 eV of the edge, that vertical distance falls to about 0.38 eV.", "The remaining notes are on the crystal's structure and ground state.", "Its volume ends 6% smaller than in the measured structure from which it began. The calculation leaves out thermal and zero-point expansion."], "on_the_method": {"known_error": "We have no test on crystals of molecules or on bands as narrow as its electrons' and holes', whose masses depend strongly on the functional, and whose real carriers often hop as small polarons."}}, "run_times": {"this_property": ["r²SCAN+rVV10 single point with band energies, 4 runs (36 atoms, 30 k-points): from 15 s (bands at 82 k-points) to 28 s (bands at 320 k-points) on 16 vCPUs (AMD EPYC), summing to 91 s.", "BoltzTraP2, band interpolation and Boltzmann transport (36 atoms, 5 bands, 337 irreducible k-points): 4 s on 4 vCPUs (AMD EPYC).", "Together these used 25 vCPU-minutes."]}}